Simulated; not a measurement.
{"property": "XPS core-level shifts at a defect", "host": "silicon", "formula": "Si", "space_group": "Fd-3m", "defect": "Bi on a site of Si next to Ge on a site of Si", "symbol": "Bi_Si–Ge_Si(+1)", "charge": 1, "series": ["Core-level shifts of Bi in silicon", "Core-level shifts of Ge in silicon", "Core-level shifts of the host's atoms around a guest on a site of Si next to Ge on a site of Si in silicon"], "method": "Every value is calculated by DFT, and not measured, in the plane-wave PAW program VASP 6.6.1. The cell has 216 sites, on a lattice from r²SCAN in our DFT code, with one mean-value k-point, a cutoff of 410 eV, a finer grid for the density than usual and the PAW files Bi_d, Ge_d_GW and Si_GW. The start is the lowest state of this charge in an earlier search of many sites, shapes and spins, in r²SCAN and HSE06. Its relaxation is in the meta-GGA r²SCAN, as a closed shell. That state's bonds, charges and core levels are used to choose at most three atoms, within 5.5 Å of the defect. On that structure, r²SCAN, the screened hybrid HSE06 and the GGA PBEsol give each one's binding energy as the difference of two total energies (ΔSCF), without and with a whole core hole. Its electron leaves the cell, the valence electrons relax, and the atoms and the other core electrons are held. The hole has no spin, and there is no spin–orbit coupling. Such an energy holds a constant of the PAW file, so only its shift is given, from a reference in the same supercell. Our own code aligns each cell with the perfect one by its far atoms' core levels, and takes out the potential of a charged defect's images, as Kumagai and Oba's point charges (Phys. Rev. B 89, 195205) in the crystal's calculated static permittivity. The warm-ups start from neutral atoms' density, which in a charged cell draws a harmless warning from VASP's mixer (BRMIX).", "definitions": "A positive shift is to a higher binding energy. It's that between two peaks of one sample, with one Fermi level, in the limit of few defects. A defect that moves the Fermi level also moves all the peaks together, which isn't counted. A charged defect's own potential is counted, with no screening by free carriers or by a nearby defect of the other sign. The initial-state part is from the Kohn–Sham core level in the ground state, and the screening part is the rest, which is negative where the electrons screen the hole better than at the reference. The final state is the one that an SCF with a closed shell reached, and there are no satellites, widths or intensities. Few atoms lie beside a dilute defect, so a shift doesn't show that its peak could be seen. A small v is a vacancy.", "lab_check": "This method missed its lab check, whose mark was a mean miss of 25%. On 36 shifts of a host's atom with one or two known bonds changed, r²SCAN's mean miss was 0.63 eV, or 56% of the measured shifts' mean size (59% in HSE06 and 52% in PBEsol). Of the 34 that were measured at 0.3 eV or more, it gave 33 the right sign and 1 almost no shift, but it gave the smaller shift of Si–H in silicon the wrong sign. All are lines of O, C, Si, Ge or As, so no metal's line was checked, and none was measured at a lone defect in a bulk crystal. They are of the same bond at a surface, at an interface or in a film, where its strain, screening and charge differ. Our shift was too large in 13 of the 14 where our defect was charged (mostly O–H), and too small in 15 of the 22 where it was neutral. On 6 shifts between two forms of a guest, mostly in heavily doped or implanted samples, r²SCAN's mean miss was 2.55 eV (89%), with every sign right. Most of that miss is from two shifts in SiO₂ between forms of opposite charge, which it made about 2.5 times too large.", "known_error": "In our tests in r²SCAN, a cell about twice as large moved 35 shifts at 16 charged defects by a mean 0.02 eV (1.5% of their mean size) and at most 0.08, and 12 shifts at 6 neutral ones by a mean 0.04 eV (6%) and at most 0.15, at a deep defect in silicon. A cutoff of 600 eV with harder PAW files for the light elements moved 20 shifts by a mean 0.01 eV (0.7%). Like atoms' core levels in the perfect cells differ by up to 0.04 eV, and mostly by under 0.01, so a shift of under 0.1 eV means little. Searching 61 defects again, with three times the random moves, found a lower state at 7 of their 183 stable charges (4%).", "notes": ["With one k-point, atoms that should be alike beside a deep defect in silicon can differ in their places and shifts, and the most shifted of them is the one given. ", "Bi's PAW file holds its 5s and 5p shells frozen. It wasn't tested, but in our tests on gas molecules such files made W's and Pt's 4f shifts 31 and 4% larger than all-electron ΔSCF's in PySCF.", "In our tests on a few gas molecules, the frozen core of this PAW file for Si made Si 2p shifts about 10% larger than all-electron ΔSCF's in PySCF with bonds to F or Cl, and about 20% with bonds to O."], "lines": [{"line": "Bi 4f", "atom": "Bi1", "which": "the defect's own Bi", "neighbours_in_r²SCAN": "3 Si at 2.62 Å and 1 Ge at 2.66 Å", "against": "the line of Bi_Si(+1) in the same crystal", "shift_eV": {"r²SCAN": -0.04, "HSE06": -0.04, "PBEsol": -0.03}, "agreement_between_methods": "The three methods agree that it's within 0.1 eV of zero. They span 0.01 eV.", "parts_in_r²SCAN_eV": {"initial_state": -0.03, "screening": -0.01}, "alignment_and_images_included_in_r²SCAN_eV": -0.01, "reference_sites_in_r²SCAN": [{"neighbours": "4 Si at 2.62 Å"}]}, {"line": "Ge 2p", "atom": "Ge2", "which": "the defect's own Ge", "neighbours_in_r²SCAN": "3 Si at 2.38 Å and 1 Bi at 2.66 Å", "against": "the line of Ge_Si(0) in the same crystal", "shift_eV": {"r²SCAN": 0.51, "HSE06": 0.53, "PBEsol": 0.47}, "agreement_between_methods": "The three methods agree on the sign. They span 0.06 eV, or 12% of their mean size.", "parts_in_r²SCAN_eV": {"initial_state": 0.57, "screening": -0.06}, "alignment_and_images_included_in_r²SCAN_eV": 0.25, "reference_sites_in_r²SCAN": [{"neighbours": "4 Si at 2.39 to 2.40 Å"}]}, {"line": "Si 2p", "atom": "Si8", "which": "the Si whose bonds the defect changes most, or one of several such, which is on or near a site of its own, 2.6 Å from the nearest part of the defect", "neighbours_in_r²SCAN": "3 Si at 2.34 Å and 1 Bi at 2.62 Å", "against": "the line of Si in the perfect crystal", "shift_eV": {"r²SCAN": 0.49, "HSE06": 0.51, "PBEsol": 0.46}, "agreement_between_methods": "The three methods agree on the sign. They span 0.05 eV, or 10% of their mean size.", "parts_in_r²SCAN_eV": {"initial_state": 0.58, "screening": -0.09}, "alignment_and_images_included_in_r²SCAN_eV": 0.24, "reference_sites_in_r²SCAN": [{"neighbours": "4 Si at 2.36 Å"}]}], "structure_in_r²SCAN": {"shape": "One Bi lies on a 4-fold site of Si, with 3 Si at 2.62 Å and 1 Ge at 2.66 Å. One Ge lies on a 4-fold site of Si, with 3 Si at 2.38 Å and 1 Bi at 2.66 Å. Those two atoms are 2.66 Å apart.", "largest_force_eV_per_Å": 0.02, "triplet_above_the_closed_shell_at_this_structure_and_k_point_eV": 1.01, "nearest_and_most_shifted_atoms": {"columns": "atom, x, y and z (Å from the defect's middle), and initial-state shift (eV; Bi 4f, Ge 2p and Si 2p) from its own site in the perfect crystal, or for one of the defect's own atoms from its reference", "rows": ["Bi1 -0.770 0.765 0.770 -0.03", "Ge2 0.770 -0.765 -0.770 +0.57", "Si3 2.035 -2.034 0.793 +0.37", "Si4 -0.793 -2.034 -2.035 +0.37", "Si5 2.037 0.799 -2.037 +0.37", "Si6 0.758 2.272 2.268 +0.58", "Si7 -2.268 2.272 -0.758 +0.58", "Si8 -2.274 -0.761 2.274 +0.58", "Si9 3.363 -0.610 -3.363 +0.20", "Si10 0.610 -3.362 -3.363 +0.20", "Si11 3.363 -3.362 -0.610 +0.20", "Si12 3.352 2.124 -0.605 +0.29", "Si13 0.605 2.124 -3.352 +0.29", "Si14 3.350 -0.604 2.122 +0.28", "Si15 -2.122 -0.603 -3.350 +0.28", "Si16 0.604 -3.349 2.122 +0.29", "Si17 -3.523 -2.011 0.743 +0.31", "Si18 -0.743 -2.012 3.523 +0.31"]}, "references": {"Bi_Si(+1)": "One Bi lies on a 4-fold site of Si, with 4 Si at 2.62 Å.", "Ge_Si(0)": "One Ge lies on a 4-fold site of Si, with 4 Si at 2.39 to 2.40 Å."}, "primitive_cell_Å": ["0.0000 2.7221 -2.7221", "-2.7221 -2.7221 0.0000", "0.0000 2.7221 2.7221"], "supercell_matrix": [[-3, -6, -3], [-3, 0, 3], [-3, 0, -3]], "nearest_image_Å": 16.3}, "run_times": ["r²SCAN relaxation in VASP, with core levels and a triplet's single point, 3 runs (216 atoms): 1,030 to 1,686 s each on 16 vCPUs (AMD EPYC).", "r²SCAN relaxation of the perfect cell in VASP, with core levels (216 atoms): 643 s on 16 vCPUs (AMD EPYC).", "r²SCAN single point in VASP, and its Bader charges in critic2 (216 atoms): 1,472 s on 16 vCPUs (AMD EPYC).", "r²SCAN single points without a core hole and with each, in VASP, from a semilocal warm-up, 4 runs (216 atoms): 648 to 1,350 s each on 16 vCPUs (AMD EPYC, Intel Xeon).", "HSE06 single point without a core hole, in VASP, from a semilocal warm-up, 4 runs (216 atoms): 1,165 to 1,563 s each on 16 vCPUs (AMD EPYC, Intel Xeon).", "HSE06 single point with a core hole, in VASP, from a semilocal warm-up, 6 runs (216 atoms): 1,073 to 2,051 s each on 16 vCPUs (AMD EPYC, Intel Xeon).", "PBEsol single points without a core hole and with each, in VASP, from a semilocal warm-up, 4 runs (216 atoms): 422 to 1,358 s each on 16 vCPUs (AMD EPYC).", "PBEsol single point without a core hole, in VASP, from a semilocal warm-up (216 atoms): 143 s on 16 vCPUs (Intel Xeon)."]}